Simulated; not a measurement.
{"formula": "YSi2", "space_group": "P6/mmm", "property": "dilute substitutional solute", "of": {"solute": "Ge"}, "method": {"name": "r²SCAN supercell, relaxed in a fixed cell and corrected for its strain", "program": "dft", "known_error": "In pure non-magnetic metals, plain r²SCAN missed 22 measured heats of solution by 0.13 eV on average and up to 0.5, 32 changes of volume by 0.6 Å³ and up to 3.8, with transition metals' the worst, and 18 bindings with a vacancy by 0.07 eV and up to 0.2, and all three heats at saturation were 0.3 to 0.7 eV too high; no compound was checked."}, "notes": ["One atom of Ge took the place of one of Si or Y in a supercell of 48 atoms that repeats every 10.7 Å, and the atoms were relaxed in the fixed cell. Each of two unlike sites was calculated.", "No site between the atoms was calculated. Each relaxation kept its starting symmetry, so a lower form with less would have been missed. Zero-point motion and the entropy of vibrations are left out.", "Only the kinds of vacancy beside the solute were calculated, and the host's commonest may be another.", "The remaining notes are on the crystal's structure and ground state.", "A real form can lie above another if it is made at high pressure or temperature. DFT can also misrank two forms, as r²SCAN puts rutile above anatase, and hcp Co above bcc."], "structure": {"cell": {"a": 4.066, "c": 4.002}, "sites": [["Y", "1a", 0, 0, 0], ["Si", "2d", "1/3", "2/3", 0.5]], "relaxed_in": "r²SCAN", "starting_structure": "a calculated one from the Materials Project"}, "values": {"replaces": "Si", "heat_of_solution_from_its_element_eV": 0.16, "chemical_potential_of_the_replaced_atom_for_that_heat_from_its_element_eV": 0.0, "heat_of_solution_at_saturation_eV": 0.25, "change_of_volume_Å3_per_solute_atom": 4.1, "strongest_binding_with_a_neighbouring_vacancy_eV": 0.36, "that_vacancy_is_of": "Si"}, "ground_state": {"method": "r²SCAN", "program": "dft", "energy_above_hull_meV_per_atom": 96, "magnetic_order": "none"}, "notes_on_the_results": {"notes": ["Its heat of solution on Si is 0.16 eV, counted from Ge (space group Fd-3m). That is for the growth of the host that favours the solute most, with a chemical potential, counted from the element at 0 K, of 0.00 eV for Si, in equilibrium with solid Y₃Si₅ from our own calculations. It would be 2.36 eV on Y, in the growth that favours each. At saturation the heat on Si is 0.25 eV, with chemical potentials, counted from the elements at 0 K, of −0.09 eV for Ge and 0.00 eV for Si, in equilibrium with elemental Si and solid Y₂Ge₃ from our own calculations. That heat depends on how stable solid Y₂Ge₃ really is, for which only a predicted structure was used. The higher that is, the less dissolves. The host lies 96 meV per atom above its competing phases, which set the chemical potentials. Its own atoms' are on average that much higher, and one element's may be several times that, which would shift the heats.", "Relaxing moves the nearest atoms: 3 Si by 0.07 Å outwards on average. By the cell's stress and the host's bulk modulus, each atom of Ge would swell the crystal by 4.1 Å³, or 21% of a mean atom's volume. No moment was put on the solute.", "Its binding energy with a vacancy of Si at 2.35 Å is 0.36 eV, so they attract. There the Ge, which is on Si, moves 0.34 Å towards the empty site. That is counted from the solute and the vacancy in cells of their own, with every cell corrected for its strain.", "The remaining notes are on the crystal's structure and ground state.", "Another structure of this formula, one from the Materials Project in space group I4_1/amd, lies 17 meV per atom below the crystal."]}, "run_times": {"this_property": ["Choice of a supercell: 3 s on 16 vCPUs (AMD EPYC).", "r²SCAN single point, 3 runs (3 atoms, 3,072 k-points): 8 to 15 s each on 4 vCPUs (AMD EPYC), summing to 38 s.", "r²SCAN single point, 4 runs (192 k-points): from 38 s (48 atoms) to 2.0 min (47 atoms) on 16 vCPUs (AMD EPYC), summing to 5.3 min.", "r²SCAN relaxation in a fixed cell, 8 runs (16 k-points): from 21 s to 32 s (both of those: 48 atoms, 4 steps) on 16 vCPUs, summing to 3.2 min.", "Together these used 2.3 vCPU-hours.", "Its runs, timed or not, include those on the perfect crystal, but not any shared ones behind its elements' energies and its competing phases."]}}